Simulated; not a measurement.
{"formula": "Ag2TcF6", "space_group": "P4_2/mnm", "property": "band gap", "method": {"name": "HSE06, without phonons or spin–orbit coupling", "program": "dft", "known_error": "In our one test on a magnet of a 4d or 5d metal HSE06's gap was about 2 eV wider than the measured one, and in 44 magnetic insulators of 3d metals it missed by 0.7 eV on average."}, "notes": ["The least direct gap is taken within one spin.", "HSE06's band edges were sought on its k-mesh, at points where the ground state's bands lie at or near their edges, and where its own levels pointed to a narrower gap. So a place that symmetry doesn't fix is usually taken from those bands, and is only rough.", "Excitations within a partly filled d shell can absorb light far below this gap.", "Coordinates of k are in the reciprocal axes of the conventional cell.", "The remaining notes are on the crystal's structure and ground state.", "r²SCAN can choose the wrong magnetic order, or give one to a crystal that really has none."], "caution": "The crystal's structure or ground state is in some doubt; see the notes after the results.", "values": {"band_gap_eV": 3.77, "gap_type": "between opposite spins", "valence_top_at": "near k = (0.17, 0.08, 0)", "conduction_bottom_at": "Γ", "least_direct_gap_eV": 4.07, "least_direct_gap_at": "Γ"}, "structure": {"cell": {"a": 5.224, "c": 10.52}, "sites": [["Ag", "4e", 0, 0, 0.3385], ["Tc", "2a", 0, 0, 0], ["F", "4f", 0.263, 0.263, 0], ["F", "8j", 0.3209, 0.3209, 0.3639]], "relaxed_in": "r²SCAN", "starting_structure": "a calculated one from the Open Quantum Materials Database"}, "ground_state": {"method": "r²SCAN", "program": "dft", "energy_above_hull_meV_per_atom": 0, "band_gap_eV": 2.25, "magnetic_order": "ferromagnetic", "kind_of_order_is_decided_in_this_method": false}, "notes_on_the_results": {"notes": ["The valence top is in the majority spin, and the conduction bottom in the other.", "At their nearest, the two edges' k-points lie 0.22 Å⁻¹ apart.", "The remaining notes are on the crystal's structure and ground state.", "The magnetic order is undecided, since the lowest states are too close to rank with confidence.", "The gap depends on the order: in r²SCAN and on the same k-points, another state, with opposed spins and no net moment, has a gap that is 0.14 eV wider."]}, "run_times": {"this_property": ["HSE06 single point with band energies (18 atoms, 32 k-points, bands at 1 k-point, spin-polarised): 34 s on 16 vCPUs (Intel Xeon)."]}}